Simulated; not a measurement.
{"defect": "interstitial O", "place": "0.1 Å into the amorphous Hf₀.₅Zr₀.₅O₂ from interface 2, the first interface of SiO₂ with Hf₀.₅Zr₀.₅O₂", "stack": "Hf₀.₅Zr₀.₅O₂/SiO₂ on Si(001)", "series": ["interstitial O in a stack of Hf₀.₅Zr₀.₅O₂/SiO₂ on Si(001), by its depth at interface 2, the first interface of SiO₂ with Hf₀.₅Zr₀.₅O₂"], "model": "The clean cell has 289 atoms and is 10.9 × 10.9 Å in the plane. It repeats 16 Å of Si, 6 Å of amorphous SiO₂, 10 Å of amorphous Hf₀.₅Zr₀.₅O₂ and 6 Å of amorphous SiO₂, with no vacuum. The cell is a periodic stack of 16 Å of Si(001), at its own r²SCAN lattice in the plane, and 10 Å of amorphous Hf₀.₅Zr₀.₅O₂, of about 7.5 g/cm³, with 6 Å of amorphous SiO₂ between them on each side. The channel's two faces have 24 Si–O and 4 Si–H bonds, and 2 Si–Si between their own atoms. The film has just enough oxygen to close every shell. The learned potentials NEP89 and PET-MAD melted the film and cooled it over about 160 ps, with restraints that kept the faces' chosen bonds, the layers and a small dipole, and kept it from crystallising. It was chosen from several such quenches for a clean gap and a weak field in the channel, in r²SCAN, as HfO₂/SiO₂ on Si(001), whose elements were then changed. r²SCAN made and undid 12 defects in it, to let it settle, and relaxed its atoms and its period. A real interface has many local structures, and this is only one model.", "method": "Plane-wave PAW DFT in our DFT code, with waves that fade out about a cutoff of 510 eV and end at 561, the one k-point (¼, ¼, ¼) and 0.01 eV of Gaussian smearing. The meta-GGA r²SCAN and the screened hybrid HSE06 each relaxed all the atoms, at a fixed lattice. The learned potential PET-MAD, which knows no charge, relaxed 76 starts near this site and proposed 32 forms. Rough neutral single points, and then the relaxed states' orbitals, suggested which charges could be stable with the Fermi level between about -1.6 and 2.7 eV on HSE06's scale below. No charge past ±4 was tried, nor past ±2 in a cell that differs from the clean one only by an O atom or an added H. r²SCAN relaxed the likeliest forms, and some that were built by rule, with the charge +1, 0, −1 or −2. In each charge that it held, it also relaxed any new form among the lowest two that another learned potential found from those forms and 32 or more distortions. That search had two rounds, whose starts and forms are counted together, repeats included. The second had more and other distortions, and handed up to twice as many forms to r²SCAN. HSE06 relaxed the lowest of them and further starts, with the charge +1, 0, −1 or −2. Each charge's lowest state was then solved again, in every functional, with a free spin and a search for lower electronic states. A charge counts only if it stays at the defect. Its periodic images are removed by this study's own solution of Komsa and Pasquarello's model, with a Gaussian charge and a fitted dipole between layers of calculated permittivity, lined up at the far atoms. As a check, HSE06 relaxed each state again in a cell of twice the area, without that search. A layer's band edges are calculated apart, in the same functional on a k-mesh, and lined up by the potential at its inner atoms. They are the bulk material's, and lack a thin layer's confinement, though a monolayer's are those of the lone sheet. A crystal's have r²SCAN's shift from spin–orbit coupling, which nothing else has, and a glass's lie in the tails of its bands. No energy has vibrations or temperature.", "known_errors": "Against 10 measured levels of dangling bonds at Si and SiC under SiO₂, HSE06 was 0.58 eV off on average (28% of the gap). That failed our check, as it did no better between like cases than predicting no change. On Si its +1/0 levels were on average 0.31 eV too low (28%), and its 0/−1 levels 0.13 eV too high (12%). On SiC those of a C adatom over a second-layer C, which may not be the measured centre, were 2.01 eV too high (62%). Against 46 measured levels of main-group defects in bulk crystals, placed in the middle of such stacks' channels, HSE06 gave a value for 43, and was 0.13 eV off on average (7% of the gap). That missed our marks, but beat predicting no change between like cases. Against 24 measured levels of transition metals placed likewise, HSE06 was 0.18 eV off on average (13% of the gap). That passed our check. Against 9 measured levels in insulators, which are less surely assigned, HSE06 gave a value for 7, and was 0.54 eV off on average (8% of the insulator's calculated gap), mostly too low. That missed our marks, but beat predicting no change between like cases. Against 36 measured valence offsets at insulators, HSE06 was 0.73 eV off on average (36% of their size), mostly too low. That missed our marks, but beat predicting no change between like cases. HSE06's isotropic hyperfine couplings were a median of 22% from 9 measured ones. That missed our marks, but beat predicting no change between like cases. This stack's HSE06 barrier for holes from Si into amorphous SiO₂, as a mean over its interfaces, is 0.60 eV (13%) under the median of 4 laboratories' measurements. This stack's HSE06 barrier for electrons from the valence edge of Si into amorphous SiO₂, as a mean over its interfaces, is 0.63 eV (15%) under the median of 2 laboratories' measurements. A 4×4 k-mesh moved r²SCAN's formation energies of seven defects by up to 0.03 eV (about 1%) in a stack on Si that is 12 Å wide, and a Si vacancy's by 0.18 eV (about 5%) in one of 11 Å. The search for forms had one round unless the method says two, and it can miss a lower one, above all in a glass. After one round, a harder search put some charge over 0.1 eV lower in r²SCAN in 18 of 70 random defects, by 0.55 eV on average (19% of those formation energies) and up to 1.3. After two, a third round did so in 8 of 50 others, by 0.47 eV on average (23% of those formation energies) and up to 1.0. A state with fewer than two unpaired electrons had our DFT code's light search for lower electronic states, and its standard one lowered none of 180 such states. In 139 defects, VASP's r²SCAN levels on the same structures differed by 0.02 eV on average (0.8% of the first layer's HSE06 gap).", "notes": ["In HSE06's charge −2 the added atom has displaced one of the stack's own, which leaves O195 as the interstitial. ", "In HSE06's charge 0 the added atom has pushed one of the stack's own over 2 Å away. The place given is the added atom's, and the trap may lie several Å from it.", "The defect may have further levels in its own layer's wider gap, since a charge whose orbital lies in the bands of Si can't be kept on it here.", "In charge −2 it lies 1.7 Å into the amorphous Hf₀.₅Zr₀.₅O₂ from interface 2, the first interface of SiO₂ with Hf₀.₅Zr₀.₅O₂.", "At a level outside the gap of Si, one of the two charges would in time give its carrier to those bands. It stays at the defect here, since this thin cell's gap is wider or its own atoms hold it."], "conventions": "Edges, levels and orbitals count from each functional's own valence edge of Si, where that layer comes nearest to the defect. A formation energy has the Fermi level there, and exchanges atoms with O₂ molecules. Atoms keep their numbers in the clean stack. The near atoms' places count from the defect's centre, with z across the layers. Each is at its periodic image nearest that, so a bond may cross the cell's edge. An IAO charge is an atom's charge in our DFT code's intrinsic atomic orbitals. A distortion includes any shift of whole layers against each other, which so small a cell can exaggerate.", "band_edges_eV": {"HSE06": {"Si": {"valence": 0.0, "conduction": 1.13}, "amorphous SiO₂": {"valence": -3.47, "conduction": 4.0}, "amorphous Hf₀.₅Zr₀.₅O₂": {"valence": -3.1, "conduction": 2.2}}, "HISS": {"Si": {"valence": 0.0, "conduction": 1.41}, "amorphous SiO₂": {"valence": -3.99, "conduction": 4.55}, "amorphous Hf₀.₅Zr₀.₅O₂": {"valence": -3.54, "conduction": 2.57}}, "TASK": {"Si": {"valence": 0.0, "conduction": 1.0}, "amorphous SiO₂": {"valence": -3.22, "conduction": 5.27}, "amorphous Hf₀.₅Zr₀.₅O₂": {"valence": -2.84, "conduction": 2.16}}, "r²SCAN": {"Si": {"valence": 0.0, "conduction": 0.76}, "amorphous SiO₂": {"valence": -2.88, "conduction": 3.48}, "amorphous Hf₀.₅Zr₀.₅O₂": {"valence": -2.63, "conduction": 1.59}}, "G₀W₀ from HSE06, in the bulk crystal, on HSE06's scale, with no like correction to the defect's levels": {"known_error": "G₀W₀'s edges aren't shown to be better than the hybrids'. It has no vertex terms or vibrations, its gap of Si is 1.41 eV, or 26% over the 1.12 measured at room temperature, and a start from r²SCAN made seven crystals' gaps 6 to 15% narrower.", "Si": {"valence": -0.55, "conduction": 0.86}}}, "lowest held charges as the Fermi level rises through the gap of Si": {"HSE06": ["−2"], "HISS": ["−2"], "TASK": ["−2"], "r²SCAN": ["−2"]}, "charge_transition_levels": [{"charges": "0/−2", "eV": {"HSE06": -1.54, "HISS": -1.44, "TASK": -2.24, "r²SCAN": -1.89}, "against Si": {"under the valence edge": ["HSE06", "HISS", "TASK", "r²SCAN"]}, "in_HSE06": {"both_charges_can_be_the_lowest": true, "mass_weighted_distortion_angstrom_root_u": 17.2, "note": "The two charges differ in their bonds, so the distortion and any relaxation energy include that rebonding, which may have a barrier.", "from the edges of Si, eV": {"over_valence": -1.54, "under_conduction": 2.67}, "from the edges of amorphous SiO₂, eV": {"over_valence": 1.93, "under_conduction": 5.54}, "from the edges of amorphous Hf₀.₅Zr₀.₅O₂, eV": {"over_valence": 1.56, "under_conduction": 3.75}, "eV in a cell of twice the area": -1.54}}], "charge_states": [{"charge": "0", "formation_energy_eV": {"HSE06": 1.14, "HISS": 1.12, "r²SCAN": 0.97}, "in_HSE06": {"net_spin_moment_mu_B": 0, "atoms": [{"atom": "O290", "bonds_angstrom": {"Si269": 1.634, "Zr230": 2.192, "Zr260": 2.267}, "bond_angles_degrees": [101.7, 118.7, 128.8], "iao_charge": -0.9}, {"atom": "Zr230", "bonds_angstrom": {"O265": 2.016, "O130": 2.026, "O277": 2.1, "O139": 2.186, "O290": 2.192, "O158": 2.268, "O249": 2.381}, "iao_charge": 1.57, "iao_charge_in_the_clean_stack": 1.57}, {"atom": "O252", "bonds_angstrom": {"O249": 1.446, "Si269": 1.697, "Hf140": 2.119}, "bond_angles_degrees": [69.5, 115.0, 153.1], "iao_charge": -0.43, "iao_charge_in_the_clean_stack": -0.85}, {"atom": "O249", "bonds_angstrom": {"O252": 1.446, "Hf140": 2.106, "Zr230": 2.381}, "bond_angles_degrees": [70.5, 101.8, 103.7], "iao_charge": -0.42, "iao_charge_in_the_clean_stack": -0.87}, {"atom": "Zr260", "bonds_angstrom": {"O221": 1.933, "O190": 2.036, "O259": 2.072, "O183": 2.077, "O290": 2.267, "O158": 2.327}, "iao_charge": 1.69, "iao_charge_in_the_clean_stack": 1.68}, {"atom": "Si269", "bonds_angstrom": {"O163": 1.554, "O242": 1.599, "O290": 1.634, "O252": 1.697}, "bond_angles_degrees": [98.2, 102.5, 104.1, 111.7, 118.1, 118.5], "iao_charge": 1.77, "iao_charge_in_the_clean_stack": 1.76}], "new_bonds_angstrom": {"Hf140–O249": 2.11, "Zr230–O290": 2.19, "Hf239–O286": 2.47, "O249–O252": 1.45, "Zr260–O290": 2.27, "Si269–O290": 1.63}, "broken_bonds_angstrom": {"Zr230–O252": 3.07, "O249–Zr260": 4.97, "O249–Si269": 2.65}, "largest_move_of_a_host_atom_angstrom": {"within 5 Å": 2.99, "beyond": 0.39}, "included_correction_for_periodic_images_eV": 0.0, "near_atoms_angstrom": {"O290": [0.0, 0.0, 0.0], "Si269": [0.14, 1.21, -1.09], "Zr230": [-1.75, -0.03, 1.32], "Zr260": [0.42, -2.21, -0.27], "O252": [-1.3, 2.08, -0.86], "O158": [-0.45, -1.81, 1.85], "O163": [1.26, 2.21, -0.7], "O190": [-1.48, -2.03, -0.99], "O242": [-0.06, 0.85, -2.64], "O249": [-1.72, 2.21, 0.52], "O265": [-0.59, 0.72, 2.78], "O183": [1.97, -1.93, 1.08], "O139": [-2.92, 0.09, -0.53], "Zr245": [1.12, -0.7, 2.7], "O221": [1.42, -1.89, -1.89], "O264": [3.11, 0.92, 0.17], "Si282": [-2.93, -1.38, -1.24], "O130": [-2.84, -1.67, 1.81], "Hf140": [-3.41, 2.25, -0.73], "O277": [-3.47, 0.88, 2.11], "O259": [0.71, -4.26, -0.23]}}, "change of HSE06's formation energy in a cell of twice the area, eV": 0.02, "higher_forms_without_the_electronic_search": {"r²SCAN": [{"eV_higher": 0.44, "net_spin_moment_mu_B": 0, "new_bonds_angstrom": {"Zr216–O249": 2.67, "Zr230–O290": 2.19, "Zr245–O249": 2.23, "O249–O265": 1.45, "Zr260–O290": 2.12, "Si269–O290": 1.64}, "broken_bonds_angstrom": {"Zr245–O265": 3.0, "O249–Zr260": 3.96, "O249–Si269": 2.97}}, {"eV_higher": 0.52, "net_spin_moment_mu_B": 0, "new_bonds_angstrom": {"Zr216–O249": 2.45, "Zr230–O290": 2.4, "Zr245–O249": 2.27, "O249–O290": 1.47, "Zr260–O290": 2.35, "Si269–O290": 1.75}, "broken_bonds_angstrom": {"O249–Zr260": 3.16, "O249–Si269": 2.37}}, {"eV_higher": 0.63, "net_spin_moment_mu_B": 0, "new_bonds_angstrom": {"O221–O290": 1.48, "Si269–O290": 1.73}, "broken_bonds_angstrom": {"O158–Zr230": 3.05, "O252–Si269": 3.56}}, {"eV_higher": 0.72, "net_spin_moment_mu_B": 0, "new_bonds_angstrom": {"O221–O290": 1.47, "Zr260–O290": 2.01}}, {"eV_higher": 0.76, "net_spin_moment_mu_B": 0, "new_bonds_angstrom": {"O183–Hf253": 2.18, "Zr245–O290": 2.29, "Zr260–O290": 2.8, "O264–O290": 1.5}}, {"eV_higher": 1.16, "net_spin_moment_mu_B": 0, "new_bonds_angstrom": {"Zr245–O290": 2.29, "O249–O290": 1.46, "Zr260–O290": 2.18}}]}}, {"charge": "−2", "formation_energy_eV": {"HSE06": -1.94, "HISS": -1.76, "r²SCAN": -2.8}, "in_HSE06": {"net_spin_moment_mu_B": 0, "atoms": [{"atom": "O290", "bonds_angstrom": {"Si269": 1.632, "Zr230": 2.17, "Zr260": 2.251}, "bond_angles_degrees": [100.7, 101.6, 149.1], "iao_charge": -0.88}, {"atom": "Zr144", "bonds_angstrom": {"O158": 2.019, "O229": 2.02, "O130": 2.097, "O249": 2.113, "O263": 2.164, "O196": 2.177}, "iao_charge": 1.58, "iao_charge_in_the_clean_stack": 1.62}, {"atom": "O195", "bonds_angstrom": {"Hf182": 1.921, "Hf253": 2.02}, "bond_angles_degrees": [121.9], "iao_charge": -0.74, "iao_charge_in_the_clean_stack": -0.81}, {"atom": "O158", "bonds_angstrom": {"Zr144": 2.019, "Hf253": 2.172, "Zr260": 2.435, "Hf182": 2.524}, "bond_angles_degrees": [94.1, 96.5, 97.8, 108.6, 131.0, 133.1], "iao_charge": -0.81, "iao_charge_in_the_clean_stack": -0.83}, {"atom": "Zr230", "bonds_angstrom": {"O265": 2.037, "O277": 2.073, "O130": 2.073, "O249": 2.124, "O290": 2.17, "O139": 2.265, "O252": 2.269}, "iao_charge": 1.56, "iao_charge_in_the_clean_stack": 1.57}, {"atom": "Zr245", "bonds_angstrom": {"O218": 2.0, "O234": 2.048, "O249": 2.057, "O284": 2.06, "O183": 2.162, "O265": 2.258}, "iao_charge": 1.56, "iao_charge_in_the_clean_stack": 1.56}, {"atom": "O249", "bonds_angstrom": {"Zr245": 2.057, "Zr144": 2.113, "Zr230": 2.124, "Zr260": 2.303}, "bond_angles_degrees": [101.3, 102.2, 103.2, 106.5, 110.3, 129.8], "iao_charge": -0.77, "iao_charge_in_the_clean_stack": -0.87}, {"atom": "Si269", "bonds_angstrom": {"O163": 1.556, "O290": 1.632, "O242": 1.64, "O252": 1.66}, "bond_angles_degrees": [96.3, 106.6, 111.8, 113.2, 113.6, 113.9], "iao_charge": 1.75, "iao_charge_in_the_clean_stack": 1.76}], "new_bonds_angstrom": {"Zr144–O249": 2.11, "O158–Hf182": 2.52, "O158–Hf253": 2.17, "Zr230–O290": 2.17, "Zr245–O249": 2.06, "Zr260–O290": 2.25, "Si269–O290": 1.63}, "broken_bonds_angstrom": {"Zr144–O195": 4.01, "O158–Zr230": 4.16, "O158–Zr245": 4.06, "O249–Si269": 3.97}, "largest_move_of_a_host_atom_angstrom": {"within 5 Å": 2.49, "beyond": 0.33}, "included_correction_for_periodic_images_eV": -0.43, "near_atoms_angstrom": {"O290": [-0.03, -0.23, -0.03], "Si269": [-0.08, 1.18, -0.85], "Zr230": [-1.71, 0.03, 1.32], "O252": [-1.43, 1.78, -0.1], "O163": [1.1, 2.12, -0.45], "Zr260": [0.19, -2.47, -0.04], "O249": [-0.5, -1.59, 1.97], "O242": [-0.25, 1.0, -2.47], "O265": [-0.52, 0.85, 2.75], "O190": [-1.56, -2.26, -1.02], "O183": [1.86, -2.0, 1.13], "Zr245": [1.18, -0.63, 2.66], "O221": [1.23, -2.14, -1.72], "O139": [-2.97, -0.09, -0.55], "O264": [3.16, 0.94, 0.16], "Si282": [-2.98, -1.56, -1.23], "O284": [2.24, 1.14, 2.67], "O130": [-2.87, -1.63, 1.72], "O277": [-3.42, 0.93, 2.07], "O158": [-0.79, -4.01, 1.57], "Zr144": [-1.79, -2.94, 2.95], "O218": [0.52, -0.71, 4.55], "O195": [-0.65, 4.33, 1.67], "O234": [2.99, -1.26, 3.39], "Hf253": [0.94, -5.31, 1.75], "Hf182": [-2.43, 4.97, 1.35], "O229": [-1.31, -2.97, 4.92], "O196": [-3.75, -2.7, 3.89], "O263": [-2.56, -4.94, 3.27]}}, "change of HSE06's formation energy in a cell of twice the area, eV": 0.02, "higher_forms_without_the_electronic_search": {"r²SCAN": [{"eV_higher": 1.13, "net_spin_moment_mu_B": 0, "new_bonds_angstrom": {"Hf150–O234": 2.14, "Hf176–O249": 2.37, "O183–Hf253": 2.15, "Zr230–O290": 2.12, "Zr245–O249": 2.04, "O249–Hf285": 1.97, "Zr260–O290": 2.37, "Si269–O290": 1.64}, "broken_bonds_angstrom": {"Hf150–O178": 2.87, "O183–Zr245": 3.5, "Zr230–O249": 4.93, "O234–Hf285": 3.92, "O249–Zr260": 4.12, "O249–Si269": 5.22, "Hf253–O259": 3.19}}, {"eV_higher": 1.38, "net_spin_moment_mu_B": 0, "new_bonds_angstrom": {"O183–Hf253": 1.97, "O190–Zr230": 2.6, "Zr230–O290": 2.11, "Zr245–O249": 2.02, "O249–Hf285": 2.06, "Zr260–O290": 2.38, "Si269–O290": 1.64}, "broken_bonds_angstrom": {"O183–Zr245": 3.68, "Zr230–O249": 4.06, "O249–Si269": 4.03, "Hf253–O259": 3.34}}, {"eV_higher": 1.42, "net_spin_moment_mu_B": 0, "new_bonds_angstrom": {"Hf182–O252": 2.57, "Zr260–O290": 2.06, "Si269–O290": 1.59}, "broken_bonds_angstrom": {"O132–Hf285": 3.21, "O158–Zr230": 3.27, "O252–Si269": 3.58}}, {"eV_higher": 1.88, "net_spin_moment_mu_B": 0, "new_bonds_angstrom": {"Hf182–O252": 2.61, "O183–Hf253": 1.94, "Zr230–O290": 2.29, "Zr245–O249": 2.03, "Zr245–O290": 2.64, "O249–Hf285": 2.05, "Zr260–O290": 2.28, "O264–Si269": 1.7, "Si269–O290": 1.65}, "broken_bonds_angstrom": {"O158–Zr230": 3.29, "O183–Zr245": 3.65, "O200–Hf255": 2.91, "Zr230–O249": 4.44, "O249–Si269": 3.12, "O252–Si269": 3.75, "Hf253–O259": 3.19}}, {"eV_higher": 2.04, "net_spin_moment_mu_B": 0, "new_bonds_angstrom": {"Hf182–O252": 2.83, "Si217–O290": 1.92, "Zr260–O290": 2.23, "Si269–O290": 1.66}, "broken_bonds_angstrom": {"O158–Zr230": 3.12, "O252–Si269": 3.52}}, {"eV_higher": 2.33, "net_spin_moment_mu_B": 0, "new_bonds_angstrom": {"Si175–O290": 1.79, "Si269–O290": 1.6}, "broken_bonds_angstrom": {"O158–Zr230": 3.05, "O252–Si269": 3.34}}]}}], "to_add_to_HSE06's_formation_energies_eV": {"with O from amorphous SiO₂ that is in equilibrium with the element Si": 4.29}, "charges_tried_and_not_held": {"HSE06": {"+1": "a hole lay in the stack's own filled states, wholly or in part", "−1": "a hole lay in the stack's own filled states, wholly or in part"}, "r²SCAN": {"+1": "a hole lay in the stack's own filled states, wholly or in part", "−1": "a hole lay in the stack's own filled states, wholly or in part"}}, "agreement_of_the_functionals": {"formation_energies_of_one_sign": "2 of 2"}, "run_times": ["r²SCAN relaxation in our DFT code, 30 runs (289 to 290 atoms): 118 to 1,916 s each on 16 vCPUs (AMD EPYC, AMD EPYC 9755, Intel Xeon, Intel Xeon 6975P-C, Intel Xeon Platinum 8259CL).", "search of the defect's forms with the learned potential PET-MAD, 2 runs (290 atoms): 619 to 691 s each on 16 vCPUs (AMD EPYC).", "r²SCAN single point with a search for lower states in our DFT code, 5 runs (289 to 290 atoms): 189 to 401 s each on 32 vCPUs (AMD EPYC, AMD EPYC 9755, Intel Xeon).", "r²SCAN rough single points on the proposed forms in our DFT code, 7 runs (290 atoms): 149 to 330 s each on 16 vCPUs (AMD EPYC, Intel Xeon).", "relaxations with a learned potential, and not DFT, 4 runs (290 atoms): 5 to 20 s each on one shared H100.", "HSE06 relaxation in our DFT code, 5 runs (289 to 290 atoms): 352 to 1,763 s each on 32 vCPUs (AMD EPYC, Intel Xeon).", "HSE06 single point with a search for lower states in our DFT code (289 atoms): 1,316 s on 32 vCPUs (AMD EPYC).", "HSE06 single point with a search for lower states in our DFT code, 2 runs (290 atoms): 69 to 79 s each on one H100.", "HISS single point with a search for lower states in our DFT code, 2 runs (290 atoms): 89 s each on one H100.", "HISS single point with a search for lower states in our DFT code (289 atoms): 1,552 s on 32 vCPUs (AMD EPYC).", "TASK single point with a search for lower states in our DFT code, 2 runs (290 atoms): 19 to 21 s each on one H100.", "TASK single point with a search for lower states in our DFT code (289 atoms): 173 s on 32 vCPUs (AMD EPYC).", "r²SCAN relaxation in our DFT code (289 atoms): 25 s on one H100.", "HSE06 relaxation in our DFT code (578 atoms): 70 s on one H200.", "HSE06 relaxation in our DFT code, 2 runs (579 atoms): 76 to 81 s each on one H100."]}